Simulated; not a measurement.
{"property": "migration barrier of a dopant or an impurity", "host": "Mo", "host_structure": "bcc", "guest": "C", "defect": "interstitial C", "definition": "The highest point of the lowest path that was found on which the guest can travel without end in at least one direction, counted from the defect's lowest form (a form is a relaxed local minimum). As for diffusion in equilibrium, the path needn't pass through that form, though a guest that starts there has to get out of it first. The guest may take a host atom's site while that atom stays beside it (within 3.3 Å for the lowest form, unless the path has a lower one, and about 4.7 Å on the way). It leaves out the energy to form the defect, and any trapping at others.", "method": "Plane-wave PAW DFT in our DFT code, on the host's r²SCAN lattice, with the supercell fixed and all atoms free. Forms were relaxed from many starts and joined by climbing-image elastic bands, in r²SCAN at 420 eV, in 128 sites with 2×2×2 k-points. In all it took 13 relaxations and 10 bands in r²SCAN. r²SCAN's barrier is from single points on the deciding structures, at 520 eV with 4×4×4 k-points. It has no spin polarisation. There is no zero-point, thermal, spin–orbit or added dispersion term.", "known_errors": "r²SCAN missed 13 measured barriers of H, C, N and O in elemental metals by 0.18 eV on average (at worst 0.60 too high). No compound was checked. The search can miss a lower form or path. A second one, with other random starts and twice the effort, moved 3 of 97 barriers by over 0.1 eV. VASP, on the same structures, came within 0.02 eV of 18 r²SCAN barriers of closed-shell defects in hosts with a gap, on average, and 0.11 at worst.", "migration_barrier_eV": {"r2SCAN": 1.31}, "r2SCAN_barrier_is_for_travel": "in all three dimensions", "directions": {"about": "These are r²SCAN's as relaxed, and those by extent count from form A. Directions and planes are in the conventional cell, and stand for their equivalents, which together may span more dimensions than one path does. All but the lowest had a lighter search, and so are upper bounds.", "r2SCAN_barriers_by_extent_of_travel_eV": {"in all three dimensions": 1.32}}, "path": {"about": "Structures and energies here are r²SCAN's as relaxed, before the final single points, and energies count from form A. A letter stands for all of a form's copies by symmetry, and a hop may be taken either way. Up to five of the lowest forms are listed, with those on the path. Other atoms than those named may lie well off their sites.", "forms": {"A": {"r2SCAN_energy_eV": 0.0, "is": "C between the sites. Nearest to the guest are 2 Mo at 1.95 Å and 4 Mo at 2.18 Å."}}, "hops": [{"hop": 1, "between": ["A", "A"], "largest_moves": "C by 1.6 Å", "r2SCAN_energies_along_it_eV": [0.0, 0.64, 1.32, 0.64, 0.0], "is_the_highest": true}], "a_sequence_of_hops_that_repeats": [1], "at_the_highest_saddle": "Nearest to the guest are 4 Mo at 1.99 Å."}, "r2SCAN_as_relaxed_by_sites_in_the_supercell_eV": {"128": 1.32}, "structures": {"about": "The cells are the host's r²SCAN ones. The atoms are those within 4.5 Å of the guest, in Å from it, as r²SCAN relaxed them. The saddle needn't lie beside the lowest form.", "space_group": "Im-3m (229)", "conventional_cell_ang": [[3.151, 0.0, 0.0], [0.0, 3.151, 0.0], [0.0, 0.0, 3.151]], "supercell_ang": [[0.0, 12.605, 0.0], [12.605, 0.0, 0.0], [0.0, 0.0, -12.605]], "lowest_form": ["C 0.00 0.00 0.00", "Mo 0.00 -1.95 0.00", "Mo 0.00 1.95 0.00", "Mo -1.54 0.00 -1.54", "Mo 1.54 0.00 -1.54", "Mo -1.54 0.00 1.54", "Mo 1.54 0.00 1.54", "Mo 0.00 -1.60 3.16", "Mo 0.00 1.60 3.16", "Mo -3.16 -1.60 0.00", "Mo -3.16 1.60 0.00", "Mo 3.16 -1.60 0.00", "Mo 3.16 1.60 0.00", "Mo 0.00 -1.60 -3.16", "Mo 0.00 1.60 -3.16", "Mo -1.61 -3.20 1.61", "Mo -1.61 3.20 1.61", "Mo 1.61 -3.20 1.61", "Mo 1.61 3.20 1.61", "Mo -1.61 -3.20 -1.61", "Mo -1.61 3.20 -1.61", "Mo 1.61 -3.20 -1.61", "Mo 1.61 3.20 -1.61"], "highest_saddle": ["C 0.00 0.00 0.00", "Mo 0.00 -1.82 -0.80", "Mo 1.82 0.00 0.80", "Mo 0.00 1.82 -0.80", "Mo -1.82 0.00 0.80", "Mo 0.00 -1.57 2.35", "Mo -1.57 0.00 -2.35", "Mo 1.57 0.00 -2.35", "Mo 0.00 1.57 2.35", "Mo -1.61 -3.18 0.80", "Mo 1.61 -3.18 0.80", "Mo 3.18 -1.61 -0.80", "Mo -3.18 -1.61 -0.80", "Mo -3.18 1.61 -0.80", "Mo -1.61 3.18 0.80", "Mo 3.18 1.61 -0.80", "Mo 1.61 3.18 0.80", "Mo 0.00 -1.58 -3.92", "Mo 1.58 0.00 3.92", "Mo 0.00 1.58 -3.92", "Mo -1.58 0.00 3.92", "Mo 3.19 -1.60 2.40", "Mo -1.60 -3.19 -2.40", "Mo 1.60 -3.19 -2.40", "Mo -3.19 -1.60 2.40", "Mo -1.60 3.19 -2.40", "Mo 1.60 3.19 -2.40", "Mo -3.19 1.60 2.40", "Mo 3.19 1.60 2.40"]}, "warnings_in_any_run_including_those_set_aside": {"cutoff_below_recommended": "The cutoff of 420 eV is below the recommended 500 eV."}, "run_times": ["a stretch of the search, which is many r²SCAN relaxations and elastic bands, in our DFT code, 2 runs (129 atoms): 1,670 to 6,514 s each on 32 vCPUs (AMD EPYC).", "r²SCAN single point, at the higher cutoff and on the finer mesh, in our DFT code, 2 runs (129 atoms): 304 to 352 s each on 16 vCPUs (AMD EPYC).", "r²SCAN single point, at the higher cutoff and on the finer mesh, in our DFT code, 2 runs (129 atoms): 530 to 584 s each on 32 vCPUs (AMD EPYC)."]}